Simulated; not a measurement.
{"formula": "Sc3Ag4Ge2", "space_group": "P-62m", "property": "optical response and colour of a metal", "method": {"name": "r²SCAN", "program": "dft", "known_error": "In our tests on 21 metals, its reflectance near 633 nm missed the measured one by 4 percentage points in the median, but by 19 to 28 in copper, TiN and AuAl₂, and in an earlier test by 38 in VN."}, "notes": ["The spectrum is that of independent particles, without local fields or spin–orbit coupling. The free electrons' damping isn't calculated, but taken as 0.1 eV. The transitions between bands are smeared by 0.1 eV, and their lifetimes, which would smooth peaks and dips, are left out.", "A reflectance is a flat surface's at normal incidence, and the colour is that of its mirror reflection in daylight. They and ε are means over polarisations. The film is free-standing and has that mean ε, and the sunlight is AM1.5G. The sphere is far smaller than the wavelength, and a value for a range is a mean over photon energy.", "r²SCAN puts the filled d bands of Ag too high, so any transitions from them begin too low, in a true metal by some tenths of an eV.", "The lowest plasmon is taken as the first energy at which ε₁ rises through zero with an ε₂ under 2, or under 5 if that zero is sharp. The strongest peak of energy loss can lie far higher. Over 8 eV ε₁ often grazes zero, so the plasmon can be many eV wide, and another zero could have counted. Its energy hasn't been tested against measurement."], "structure": {"cell": {"a": 6.985, "c": 3.993}, "sites": [["Sc", "3f", 0.4182, 0, 0], ["Ag", "1a", 0, 0, 0], ["Ag", "3g", 0.7392, 0, 0.5], ["Ge", "2d", "1/3", "2/3", 0.5]], "relaxed_in": "r²SCAN", "starting_structure": "a calculated one from the Open Quantum Materials Database"}, "values": {"unscreened_plasma_energy_of_free_electrons_eV": 3.7, "least_unscreened_plasma_energy_over_polarisations_eV": 3.21, "polarisation_of_plasmon_and_onset": "along c", "lowest_plasmon_eV": 11.68, "interband_onset_eV": null, "reflectance_percent": {"450 nm": 51, "550 nm": 54, "633 nm": 49, "650 nm": 49}, "permittivity_at_633_nm": {"ε1": 6.5, "ε2": 21}, "interband_ε2": {"0.5 eV": 21, "0.75 eV": 25, "1 eV": 18, "1.25 eV": 15, "1.5 eV": 19, "2 eV": 21, "3 eV": 9.5, "5 eV": 8.3}, "colour_CIELAB": {"L*": 78, "a*": -5, "b*": 1, "C*": 5}, "sunlight_absorbed_by_an_opaque_piece_percent": 48, "daylight_through_a_10_nm_film_percent": 20, "width_of_hyperbolic_range_eV": 0.0, "absorption_of_a_small_sphere_in_water_um2_per_um3": {"400 to 700 nm": 16, "700 to 1350 nm": 6.2}, "mean_interband_ε2_from_800_to_2500_nm": 19}, "ground_state": {"method": "r²SCAN", "program": "dft", "energy_above_hull_meV_per_atom": 38, "magnetic_order": "none"}, "notes_on_the_results": {"notes": ["The free electrons' plasma energy is 3.70 eV (3.2 across c and 4.5 along c). The plasmon is given for light polarised along c, where the crystal conducts best. That polarisation's ε₁ first rises through zero at 1.63 eV, but with an ε₂ of 12 that is too damped to count as a plasmon. The lowest zero that is sharp, or has little loss, is the plasmon at 11.68 eV.", "Up to 8 eV, the mean ε₂ of the transitions between bands has local peaks of 23 at 2.2 eV and 12 at 4.0 eV. For light polarised along c, the ε₂ of the transitions between bands is already over 1 at 0.3 eV, the lowest energy that is looked at, so no onset is given. A clear window, in which it stays under 1 just above the plasmon, is looked for only where the plasmon lies under 5 eV.", "At 633 nm, by axis, ε is 7.5 + 25i across c and 4.6 + 11i along c. Depending on the polarisation, it reflects 54% across c and 39% along c, a contrast of 15 points.", "Between 0.5 and 5 eV, a small sphere of it in water absorbs with its most prominent peak at 3.20 eV, where its cross-section for each volume is 36 μm² per μm³ and ε is −1.7 + 7.3i for the polarisation that absorbs most. By 5 eV that cross-section has risen further, to 60. The sphere's plasmon needs ε₁ near −3.5 and a small ε₂.", "From 0.62 eV to 1.63 eV, ε₁ is negative for one polarisation and positive for another, and that is the widest of several such stretches. But to count as hyperbolic it has to be larger in size than ε₂ in both, and no such range is 0.05 eV wide. Within that stretch it comes nearest at 1.14 eV, where ε is 10 + 16i across c and −9.7 + 15i along c."]}, "run_times": {"this_property": ["r²SCAN single point with independent-particle optics (9 atoms, 539 k-points, 135 bands, k·p interpolation between the k-points): 2.0 min on 4 vCPUs (AMD EPYC)."]}}